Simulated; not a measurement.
{"formula": "CaCrO(PO4)", "space_group": "C2/c", "property": "phonon spectrum", "method": {"name": "harmonic phonons by finite displacements in r²SCAN+U", "program": "The DFT code for the forces and phonopy 4.13 for the interpolation, with our own scripts for the force constants and sums", "known_error": "In our tests of r²SCAN on magnetic insulators, mostly with a U, the highest optical frequency at Γ, without any longitudinal shift, was typically 1% from the measured one and at worst 35% (17 crystals), and the entropy, which lacks the spins' part, up to 22% too low (4)."}, "notes": ["The force constants are from frozen waves at 6 distinct wavevectors, on a superlattice that is at least 10 Å across.", "The LO–TO splitting is from Born charges and ε∞ found by perturbation theory with PBEsol+U, on the crystal as relaxed in PBEsol+U, with a U of 2.8 eV on Cr, so the longitudinal modes and the highest frequency are less sure than the rest.", "The optical frequencies at Γ are without the shift of the longitudinal modes.", "The sums over the modes are given whether or not the crystal survives to each temperature, and leave out anharmonicity, thermal expansion and the spins' part.", "An instability between the calculated wavevectors could be missed, as could a weak one to a uniform strain.", "The Debye temperature is that of a Debye spectrum with the same mean frequency, and can lie far from the usual one, which rests on the sound waves.", "The dispersion's lines are in the reciprocal axes of the conventional cell, and run from Γ up to the wave that doubles the primitive cell. A point with * is interpolated, which is least sure for the lowest branches, and can make a real mode imaginary. At ζ = 0 the longitudinal modes have their shift for that direction.", "Wavevectors q are in the reciprocal axes of the conventional cell. After ≡ comes the shortest equivalent one.", "The remaining notes are on the crystal's structure and ground state.", "In our tests on oxides, the gap in r²SCAN with a U missed measured ones by 0.5 eV on average, and was about as often too wide as too narrow.", "r²SCAN+U can choose the wrong magnetic order, or give one to a crystal that really has none."], "values": {"has_imaginary_modes": false, "highest_frequency_cm-1": 1102, "optical_frequencies_at_gamma_cm-1": [73, 92, 126, 174, 180, 185, 195, 211, 227, 265, 271, 283, 286, 291, 294, 296, 299, 307, 319, 324, 332, 333, 406, 408, 445, 462, 487, 516, 544, 569, 583, 587, 597, 601, 604, 668, 775, 944, 954, 973, 994, 996, 1004, 1012, 1062], "highest_longitudinal_frequency_at_gamma_cm-1": 1100, "frequencies_at_zone_boundary_cm-1": {"q = (1/2, 1/2, 0)": [71, 95, 107, 141, 151, 171, 174, 190, 193, 203, 207, 221, 239, 245, 254, 259, 267, 271, 282, 297, 320, 325, 332, 345, 361, 416, 418, 449, 479, 497, 530, 533, 565, 585, 590, 596, 599, 628, 669, 779, 949, 949, 989, 997, 1005, 1012, 1034, 1102], "q = (1/2, 1/2, 1/2)": [71, 94, 128, 150, 151, 165, 181, 197, 200, 201, 216, 218, 237, 244, 253, 254, 279, 294, 302, 305, 309, 333, 334, 343, 361, 381, 418, 435, 483, 489, 526, 527, 546, 581, 587, 594, 605, 617, 761, 781, 947, 949, 988, 993, 1006, 1014, 1037, 1094], "q = (1, 0, 0) ≡ (0, 1, 0)": [76, 78, 123, 150, 153, 161, 169, 172, 209, 224, 229, 237, 248, 248, 249, 269, 275, 277, 288, 289, 294, 315, 325, 348, 362, 410, 417, 431, 478, 512, 513, 543, 582, 589, 592, 599, 600, 601, 670, 774, 948, 949, 988, 1001, 1011, 1020, 1027, 1101], "q = (0, 0, 1/2)": [86, 86, 96, 96, 136, 136, 167, 167, 210, 210, 221, 221, 251, 251, 274, 274, 280, 280, 311, 311, 323, 323, 350, 350, 356, 356, 436, 436, 469, 469, 523, 523, 575, 575, 590, 590, 607, 607, 782, 782, 948, 948, 985, 985, 1009, 1009, 1073, 1073], "q = (1, 0, 1/2) ≡ (0, 1, 1/2)": [94, 94, 145, 145, 160, 160, 183, 183, 200, 200, 230, 230, 253, 253, 266, 266, 282, 282, 288, 288, 312, 312, 338, 338, 378, 378, 422, 422, 486, 486, 530, 530, 565, 565, 589, 589, 607, 607, 761, 761, 948, 948, 996, 996, 1008, 1008, 1068, 1068]}, "dispersion_cm-1": {"(ζ, 0, 0)": {"ζ = 0": [0, 0, 0, 73, 92, 126, 174, 180, 190, 195, 211, 236, 265, 271, 283, 286, 292, 294, 296, 307, 310, 319, 330, 333, 405, 406, 408, 445, 462, 487, 516, 557, 569, 583, 587, 597, 604, 607, 668, 775, 944, 954, 985, 994, 1004, 1012, 1062, 1083], "ζ = 1/2*": [82, 89, 110, 111, 145, 168, 183, 185, 201, 204, 207, 219, 239, 244, 257, 259, 268, 290, 299, 306, 311, 323, 343, 344, 360, 412, 412, 438, 487, 490, 512, 538, 561, 572, 599, 602, 613, 614, 669, 780, 943, 949, 992, 996, 1011, 1015, 1046, 1086], "ζ = 1": [76, 78, 123, 150, 153, 161, 169, 172, 209, 224, 229, 237, 248, 248, 249, 269, 275, 277, 288, 289, 294, 315, 325, 348, 362, 410, 417, 431, 478, 512, 513, 543, 582, 589, 592, 599, 600, 601, 670, 774, 948, 949, 988, 1001, 1011, 1020, 1027, 1101]}, "(0, ζ, 0)": {"ζ = 0": [0, 0, 0, 73, 92, 126, 174, 180, 185, 195, 211, 227, 265, 271, 283, 291, 294, 296, 299, 305, 307, 319, 324, 332, 358, 408, 410, 462, 480, 500, 516, 544, 583, 586, 597, 601, 604, 616, 668, 775, 949, 954, 973, 994, 996, 1012, 1062, 1100], "ζ = 1/2*": [45, 80, 87, 97, 149, 169, 177, 186, 193, 204, 213, 225, 228, 254, 255, 260, 280, 289, 291, 300, 315, 318, 339, 344, 353, 409, 416, 456, 470, 504, 542, 545, 567, 585, 587, 594, 609, 616, 669, 774, 947, 952, 975, 998, 1007, 1015, 1046, 1102], "ζ = 1": [76, 78, 123, 150, 153, 161, 169, 172, 209, 224, 229, 237, 248, 248, 249, 269, 275, 277, 288, 289, 294, 315, 325, 348, 362, 410, 417, 431, 478, 512, 513, 543, 582, 589, 592, 599, 600, 601, 670, 774, 948, 949, 988, 1001, 1011, 1020, 1027, 1101]}, "(0, 0, ζ)": {"ζ = 0": [0, 0, 0, 73, 126, 126, 174, 180, 189, 195, 211, 227, 271, 274, 283, 286, 291, 294, 296, 299, 307, 319, 332, 333, 346, 406, 408, 445, 462, 487, 516, 554, 569, 583, 587, 597, 601, 604, 767, 775, 944, 954, 974, 994, 1004, 1012, 1062, 1074], "ζ = 1/4*": [47, 58, 83, 92, 128, 135, 157, 178, 201, 203, 209, 226, 263, 269, 272, 279, 284, 287, 304, 308, 313, 318, 331, 345, 353, 390, 419, 443, 463, 481, 514, 549, 563, 581, 588, 595, 602, 608, 773, 781, 945, 952, 977, 991, 1006, 1011, 1066, 1075], "ζ = 1/2": [86, 86, 96, 96, 136, 136, 167, 167, 210, 210, 221, 221, 251, 251, 274, 274, 280, 280, 311, 311, 323, 323, 350, 350, 356, 356, 436, 436, 469, 469, 523, 523, 575, 575, 590, 590, 607, 607, 782, 782, 948, 948, 985, 985, 1009, 1009, 1073, 1073]}}, "density_of_states": {"bin_width_cm-1": 100, "percent_of_modes": [5, 14, 22, 13, 9, 13, 5, 3, 0, 8, 9, 0]}, "mean_frequency_cm-1": 461, "mean_frequency_by_element_cm-1": {"Ca": 202, "Cr": 310, "P": 639, "O": 507}, "debye_temperature_of_the_mean_frequency_K": 884, "widest_gap_cm-1": 142, "branch_groups": [{"branches": 38, "range_cm-1": [0, 628], "kinetic_energy_percent": {"O": 60, "Ca": 16, "Cr": 15}}, {"branches": 2, "range_cm-1": [668, 800], "kinetic_energy_percent": {"O": 86, "Cr": 12}}, {"branches": 2, "range_cm-1": [942, 954], "kinetic_energy_percent": {"O": 97}}, {"branches": 6, "range_cm-1": [973, 1102], "kinetic_energy_percent": {"O": 59, "P": 41}}], "zero_point_energy_meV_per_atom": 85.7, "vibrational_free_energy_meV_per_atom": {"50 K": 86, "100 K": 85, "200 K": 78, "298 K": 65, "600 K": -8, "1000 K": -157}, "vibrational_entropy_J_per_K_mol_atoms": {"50 K": 0.7, "100 K": 3.3, "200 K": 9.9, "298 K": 15.8, "600 K": 29.6, "1000 K": 41.3}, "isochoric_heat_capacity_J_per_K_mol_atoms": {"50 K": 1.8, "100 K": 6.2, "200 K": 12.9, "298 K": 16.9, "600 K": 22.0, "1000 K": 23.7}, "isochoric_specific_heat_at_298_K_J_per_g_K": 0.664, "mean_on_site_force_constant_N_per_m": {"Ca": 129, "Cr": 367, "P": 971, "O": 318}, "rms_displacement_along_one_axis_at_298_K_Å": {"Ca": 0.106, "Cr": 0.061, "P": 0.06, "O": 0.081}, "rms_displacement_along_one_axis_at_0_K_Å": {"Ca": 0.053, "Cr": 0.037, "P": 0.038, "O": 0.055}, "rms_displacement_by_axis_at_298_K_Å": {"Ca": {"a": 0.105, "b": 0.067, "c": 0.151}, "Cr": {"a": 0.062, "b": 0.062, "c": 0.057}, "P": {"a": 0.058, "b": 0.058, "c": 0.064}, "O": {"a": 0.08, "b": 0.077, "c": 0.084}}}, "structure": {"cell": {"a": 6.556, "b": 8.622, "c": 6.942, "beta": 113.75}, "sites": [["Ca", "4e", 0, 0.3284, 0.25], ["Cr", "4a", 0, 0, 0], ["P", "4e", 0, 0.6813, 0.25], ["O", "4e", 0, 0.0785, 0.25], ["O", "8f", 0.1035, 0.2164, 0.6292], ["O", "8f", 0.1741, 0.4265, 0.9106]], "relaxed_in": "r²SCAN+U (U = 1 eV on Cr)", "starting_structure": "a calculated one from the Alexandria database"}, "ground_state": {"method": "r²SCAN+U", "program": "dft", "energy_above_hull_meV_per_atom": 65, "magnetic_order": "antiferromagnetic"}, "notes_on_the_results": {"notes": ["The zone's boundary is listed only where a wave doubles the cell. The softest mode there has 76% of its kinetic energy on Ca and 13% on O, and moves the atoms mostly along c. Ca moves furthest.", "The forces are those of its calculated antiferromagnetic order at 0 K."]}, "run_times": {"this_property": ["r²SCAN+U single point, 123 runs (spin-polarised): from 25 s (32 atoms, 96 k-points) to 3.0 min (64 atoms, 48 k-points) on 16 vCPUs, summing to 2.9 h.", "PBEsol+U single point (32 atoms, 24 k-points, spin-polarised): 12 s on 4 vCPUs (AMD EPYC).", "PBEsol+U single point (32 atoms, 120 k-points, spin-polarised): 35 s on 16 vCPUs (Intel Xeon).", "PBEsol+U relaxation (32 atoms, 24 k-points, spin-polarised, 5 steps): 16 s on 16 vCPUs (Intel Xeon).", "PBEsol+U single point with band energies, 2 runs (32 atoms, 120 k-points, spin-polarised): 41 s (bands at 17 k-points) and 80 s (bands at 77 k-points) on 16 vCPUs (Intel Xeon).", "PBEsol+U DFPT permittivity and Born charges with their ground state (32 atoms, 48 k-points, further k-points of its own for the field's response, spin-polarised): 3.4 min on 16 vCPUs (Intel Xeon).", "phonopy, phonon spectrum and thermal properties from given force constants (16 atoms): 5 s on 4 vCPUs (AMD EPYC).", "phonopy, phonon density of states from given force constants (16 atoms): 3 s on 4 vCPUs (AMD EPYC).", "phonopy, phonon dispersion from given force constants (16 atoms): 2 s on 4 vCPUs (AMD EPYC).", "Together these used 49 vCPU-hours."]}}